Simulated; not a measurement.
{"formula": "MoB", "space_group": "I4_1/amd", "property": "lattice thermal conductivity", "of": {"temperature_K": 300}, "method": {"name": "the phonons' Boltzmann equation with three-phonon, four-phonon and isotope scattering but none by electrons, and wave-like tunnelling between branches, on forces from r²SCAN", "program": "The DFT code, phono3py 4.13 and FourPhonon 1.3, with our own scripts for the force constants", "known_error": "In our test on six metals, against the lattice's part in published calculations that have the electrons' scattering, three came within 15% and three were about 2 to 4 times too high, and four carbides and nitrides that we checked for their high values were 4 to 9 times too high."}, "notes": ["The conductivity is a mean over directions, for the perfect lattice as it is at 0 K, whether or not that survives to this temperature.", "The force constants were fitted to the forces in 90 randomly displaced supercells, without the long-range forces of Born charges, which need a gap.", "In r²SCAN the crystal has no gap, or one of under 0.1 eV. Heat that electrons carry, which is most of a good metal's, is left out, and so is their scattering of phonons. In our test, InAs, InSb and black phosphorus, whose calculated gaps are under 0.1 eV, came within 13% of their measured conductivities. Cu, TiC and θ-TaN came within 15% of the lattice's part in published calculations that have that scattering, but W was 4 times as high. Al was about 2 to 3.5 times as high as published even without it.", "The strongest bonds set the cubic forces' share, which says little of a loosely held atom.", "The carriers' medians are weighted by the heat that each mode carries, and that of the free path needn't be the product of the other two. These medians follow whichever modes still carry the heat, so more scattering can raise them.", "Branches are counted from the lowest at each wavevector.", "The phonons' mesh has 1,350 wavevectors, and a listed mode's share of the heat is that of all its equivalent wavevectors together. The modes nearest Γ also stand for the longer waves that the mesh misses, so their shares, and those of the lowest frequencies, depend on the mesh.", "Tunnelling between branches is in the conductivity, and is left out of the shares of the heat and of the medians. Tunnelling isn't calculated again for any figure in grains, with one isotope or without four-phonon scattering.", "The grains' walls are taken to scatter every phonon.", "The heat capacity and the diffusivity too are the vibrations' alone.", "The supercells' electrons are smeared by 0.2 eV, which weakens any anomaly that comes from the Fermi surface.", "Wavevectors q are in the reciprocal axes of the conventional cell."], "caution": "Some of these results are doubtful; see the notes after them.", "structure": {"origin_choice": 2, "cell": {"a": 3.115, "c": 16.962}, "sites": [["Mo", "8e", 0, 0.25, 0.0718], ["B", "8e", 0, 0.25, 0.2196]], "relaxed_in": "r²SCAN", "starting_structure": "a measured one from the Crystallography Open Database"}, "values": {"conductivity_W_per_m_K": 42, "conductivity_by_axis_W_per_m_K": {"a": 47, "b": 47, "c": 33}, "isotopically_pure_conductivity_W_per_m_K": 75, "conductivity_in_100_nm_grains_W_per_m_K": 20, "lattice_thermal_diffusivity_mm2_per_s": 14, "isochoric_heat_capacity_MJ_per_m3_K": 2.96, "heat_carriers": {"median_free_path_nm": 97, "median_speed_km_per_s": 4.1, "median_lifetime_ps": 26, "percent_of_heat_capacity_that_carries_half_the_heat": 2.0}, "frequency_below_which_heat_is_carried_cm-1": {"50%": 138, "90%": 197}, "percent_of_heat_by_frequency_cm-1": {"0 to 75": 15, "75 to 100": 12, "100 to 125": 12, "125 to 150": 21, "150 to 175": 21, "175 to 200": 11, "200 to 225": 5, "over 225": 3}, "percent_of_heat_by_branch": {"1": 23, "2": 18, "3": 30, "4": 9, "5": 11, "6": 3, "7 to 24": 6}, "modes_that_carry_the_most_heat": [{"branch": 3, "at": "q = (1/15, 0, 1/3)", "equivalent_wavevectors": 8, "frequency_cm-1": 82, "speed_km_per_s": 8.0, "lifetime_ps": 48, "percent_of_heat": 3.5}, {"branch": 3, "at": "q = (1/15, 0, 0)", "equivalent_wavevectors": 4, "frequency_cm-1": 58, "speed_km_per_s": 7.9, "lifetime_ps": 78, "percent_of_heat": 3.3}, {"branch": 3, "at": "q = (2/15, 1/15, 1/3)", "equivalent_wavevectors": 16, "frequency_cm-1": 138, "speed_km_per_s": 6.6, "lifetime_ps": 41, "percent_of_heat": 3.0}, {"branch": 3, "at": "q = (2/15, 0, 0)", "equivalent_wavevectors": 4, "frequency_cm-1": 112, "speed_km_per_s": 7.1, "lifetime_ps": 85, "percent_of_heat": 2.0}, {"branch": 5, "at": "q = (2/15, 1/15, 2/3)", "equivalent_wavevectors": 16, "frequency_cm-1": 159, "speed_km_per_s": 5.6, "lifetime_ps": 31, "percent_of_heat": 1.6}, {"branch": 3, "at": "q = (2/15, 1/15, 0)", "equivalent_wavevectors": 8, "frequency_cm-1": 129, "speed_km_per_s": 6.9, "lifetime_ps": 35, "percent_of_heat": 1.5}, {"branch": 3, "at": "q = (1/15, 1/15, 1/3)", "equivalent_wavevectors": 8, "frequency_cm-1": 102, "speed_km_per_s": 7.7, "lifetime_ps": 24, "percent_of_heat": 1.5}, {"branch": 3, "at": "q = (1/15, 1/15, 0)", "equivalent_wavevectors": 4, "frequency_cm-1": 87, "speed_km_per_s": 8.1, "lifetime_ps": 33, "percent_of_heat": 1.3}], "heat_capacity_weighted_anharmonic_linewidth_percent_of_frequency": 0.26, "cubic_forces_at_classical_thermal_displacements_percent_of_harmonic": 11, "four_phonon_percent_of_heat_carrying_phonons_scattering": 2, "tunnelling_percent_of_conductivity": 1}, "ground_state": {"method": "r²SCAN", "program": "dft", "energy_above_hull_meV_per_atom": 0, "magnetic_order": "none"}, "notes_on_the_results": {"notes": ["Its phonons live so long that scattering by electrons, which is left out, may well dominate. So the conductivity may be several times too high, and fall too fast with temperature.", "The conductivity would be 2% higher without four-phonon scattering, and 1% lower in the relaxation-time approximation.", "Our own correction for the longest sound waves, which phono3py's mesh samples poorly, gives 8% of the conductivity.", "A separate calculation of its harmonic spectrum, by frozen waves, found no imaginary mode at its own wavevectors."]}, "run_times": {"this_property": ["Drawing of randomly displaced supercells: 1 s on 4 vCPUs (AMD EPYC).", "r²SCAN single point, 94 runs: from 6 s (24 atoms, 72 k-points) to 67 s (40 atoms, 100 k-points) on 16 vCPUs, summing to 25 min.", "phono3py and FourPhonon, phonon Boltzmann transport with three-phonon scattering and randomly sampled four-phonon processes, after a fit of force constants to given forces (8 atoms, 1,350 three-phonon q-points): 3.7 min on 16 vCPUs (Intel Xeon).", "Together these used 7.6 vCPU-hours."]}}